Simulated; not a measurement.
{"film": "amorphous In–Ga oxide (In:Ga = 1:2)", "defect": "one F in place of an O", "series": "F atoms in place of O in amorphous In–Ga oxide (In:Ga = 1:2), from site to site", "method": "Plane-wave PAW DFT in our DFT code, at the one k-point (¼, ¼, ¼) and at the film's own fixed lattice. r²SCAN found the structures, with the middle of a smooth cutoff at 330 eV in the searches and then at 540 eV. HSE06, DD-PBE0 and HISS are single points at those structures, at 510 eV. DD-PBE0 has 1/ε∞ = 0.284 of exact exchange, by the film's calculated ε∞, and HISS is a double range-separated hybrid. An even number of electrons was relaxed without spin, and then tested for a lower magnetic state in r²SCAN, but not in the hybrids. \"HSE06, relaxed\" is no single point, but has each structure converged again in HSE06. At each charge DFT relaxed starting structures about the site. Where a first round of those gave a form of the wanted sort, with an even number of electrons, a learned potential proposed more. The lowest form of that sort was taken, which needn't be the lowest in the cell. Where hops were searched, it then settled, step by step, into any lower minimum that it reaches with its charge kept, either over less than 0.2 eV or, if that minimum is no hop away, by a way no higher than its lowest hop. The film wasn't annealed about it. At +1 it's the ion F⁻ at the chosen O's site, or within 2.5 Å of it. At −1, r²SCAN searched for a form that traps two further electrons on metals, of which one lies within 4.2 Å of that site or of the ion. Where there is none, or the level (+1/−1) lies over the conduction edge, it's a shallow donor as far as this search shows, and any such trap is at most metastable. Its starts had the ion at or beside its site, so that form and level are for an ion that has had no time to diffuse away. Parting into a neutral vacancy and a distant ion is often lower, and is estimated apart, where both were calculated. That adds the vacancy's formation energy to that of the added ion that is its cell's lowest in r²SCAN, with no interaction or barrier. Charge 0 wasn't searched, since all three traps of one electron that we tested gave it to the band in a larger cell. A formation energy has the Fermi level at the same method's conduction edge, counts F from ½F₂ and O from ½O₂ at rest, and has Kumagai and Oba's correction for a charge's images. A level (q/q′) is the Fermi level at which those charges' lowest forms tie. Unless they say otherwise, levels are counted from the same method's conduction edge in the perfect cell, with its atoms at rest, so a positive one is in the band. The valence edge is that cell's highest filled level, and a level under it means that the holes would rather be in the band. Two charges' forms may lie at different places, and what is calculated from both then includes the energy of that move. The edges are from a 2×2×2 mesh through Γ. Electrons that spread over more than a quarter of the atoms are the band's, and give no value. Atoms' charges and spins, lengths and harmonic wavenumbers are r²SCAN's, the last with all but the defect's own atoms held. A free energy adds the ideal gases, those atoms' modes and an O₂'s spin states, less the chosen O's three modes for each O of the film that those atoms include or replace, and no other change in the film's vibrations or edges. To see whether the glass itself had relaxed, each of r²SCAN's forms was undone and relaxed, which can miss a gain. A form one hop away wasn't, and may include one. It's the end of a hop that was recorded, and others may end lower. In, Ga and Zn count as bonded to O, F or N within 2.65, 2.35 and 2.5 Å, and to Cl within 0.35 more. Two anions are bonded within 2.1 Å, or 2.3 with Cl. A metal's count of O leaves out an added O₂. Its bond to O is broken or made if it passes that length by 0.15 Å on both sides. Coordinates are in Å from the middle of the defect's anions, or from the O that has most of a lone hole, as are a form's distances to the chosen site and to other forms. The film's change leaves out any atom that is added or taken out, with its bonds.", "film's_making": "The film is modelled by 8 cubic, periodic and stoichiometric cells of 180 atoms, with no surface and no hydrogen of their own. A learned potential cooled each from a melt, at 10 K/ps from 1,900 to 700 K, at no pressure. r²SCAN relaxed the cells to zero pressure, though a cube keeps a shear stress of about 1 GPa, and aged them: it put a vacancy (neutral, and +2) or a proton at each O, or a hydride beside each metal atom, relaxed, undid that and relaxed again, and kept any form that was over 0.04 eV lower with no O–O or metal–metal bond. A wider search can still find lower ones. A sputtered or ALD film isn't made so, and its structure may differ.", "known_errors": "At 30 sites of ten such defects in three compositions, r²SCAN's search was repeated with up to twice the starts and other random shakes. Of their 55 forms, 51 kept their energy within 0.05 eV. The other four differed by 0.3 to 0.5 eV (20 to 35% of r²SCAN's mean gap), two each way, so a search can miss a lower form. The two that fell were among the five traps beside F or Cl, so the level (+1/−1) may well be too high, there by 0.15 eV. In cells four times as large, relaxed again in r²SCAN at the lower cutoff and with no new search, 55 formation energies moved by 0.13 eV, and 39 levels by 0.12 (root mean squares; both about 9% of that gap). Those of charged added O, of two holes and of two trapped electrons moved by up to 0.5. At the same structures, 16 r²SCAN levels differed in VASP by 0.04 eV, and 47 formation energies by 0.08 (root mean squares; 3 and 6% of that gap). From each method's conduction edge, 27 two-electron levels of added O, and of N, F or Cl in an O's place, lay on average 0.60 eV higher in r²SCAN than in the RPA with G₀W₀'s edge, and 0.42 higher in HSE06 (20 and 14% of G₀W₀'s gap). DD-PBE0's and HISS's differed from the RPA's by 2 and 4% of it (root mean squares).", "lab_check": "No energy or level of this defect in an amorphous film was compared with a measurement, so those and their trends with composition are unchecked. In crystals, the enthalpies of making ZnF₂ and GaF₃ from their metals' oxides and F₂, with O₂ given off, were compared with measured ones, at 298 K and with r²SCAN's harmonic modes. HSE06's were 2.5% off (0.05 eV for each F; a root mean square), within our bar of 0.2 eV, r²SCAN's and DD-PBE0's 3%, and HISS's 6%. In crystalline In₂O₃ and ZnO, r²SCAN's search found no form that traps further electrons. That agrees with measured films of In₂O₃ and (Mg,Zn)O, in which F is a shallow donor, though most of their F gives no carrier. HSE06's gap of amorphous InGaZnO₄ is 21% under measured ones, and DD-PBE0's and HISS's are 8 to 9% over.", "cell": {"atoms": "In24 Ga48 O108", "side_Å": 13.07, "film's_density_g/cm³": 5.82}, "site": "cell 6, site 92 (Ga2), an O that was chosen at random, apart from its cell's others", "that_O_in_the_perfect_film": {"its_metals_(and_how_many_O_each_has)": "Ga at 1.79 Å (4 O), Ga at 1.83 Å (4 O)", "Bader_charge_e": -1.3, "electron's_potential_energy_over_the_mean_at_O_eV": 0.37, "atoms_within_3.5_Å_of_it_xyz": "O 0.00 0.00 0.00; Ga -1.46 0.34 0.97; Ga 0.89 1.47 -0.62; Ga 2.00 -1.45 -0.73; O 2.39 0.50 -0.86; O -2.62 0.97 -0.26; O 0.72 -1.70 -2.22; O 2.33 -1.39 1.14; O 0.26 1.64 -2.43; O -0.93 1.66 2.28; In -1.27 -2.26 -1.67; O 1.96 1.49 1.96; O -1.59 -0.36 -2.71; O -2.12 -0.78 2.25; O -0.56 -3.09 1.31; O -2.77 -2.00 -0.33; O 1.21 3.26 -0.22; Ga 0.62 1.23 3.21"}, "cell's_gap_eV": {"r²SCAN": 1.98, "HSE06": 3.03, "DD-PBE0": 4.06, "HISS": 4.0, "HSE06, relaxed": 3.09}, "calculated_static_permittivity_in_the_correction": 12.8, "charges": [{"charge": "+1", "starting_structures": "23", "it_is": "a fluoride ion", "its_anions": [{"atom": "F", "its_metals_(and_how_many_O_each_has)": "Ga at 1.95 Å (4 O), Ga at 2.08 Å (5 O), In at 2.57 Å (6 O)", "Bader_charge_e": -0.81}], "from_the_chosen_site_Å": 1.17, "film's_change": {"furthest_move": "O by 2.58 Å", "move_over_0.5_Å": "4 O, 4 Ga and 1 In", "bonds_broken": "3 In–O and 4 Ga–O", "bonds_made": "4 In–O and 6 Ga–O"}, "atoms_within_3.5_Å_xyz": "F 0.00 0.00 0.00; Ga -1.61 0.95 0.58; Ga 1.86 -0.62 -0.70; O 0.75 -0.73 -2.28; In -1.36 -1.31 -1.75; O -2.48 -0.77 -0.06; O 2.33 -0.31 1.11; O -0.96 2.49 -0.15; O -0.27 -2.13 1.77; O -1.44 0.36 2.36; O 2.17 1.70 -0.66; Ga 0.73 2.85 -0.67; O -1.56 0.77 -2.52; In 1.13 -0.95 2.74; O 2.09 -2.48 -0.50; O -0.40 -3.14 -1.22; Ga 2.91 1.40 1.07; In -2.27 -1.65 1.99", "its_own_atoms'_wavenumbers_cm⁻¹": [408, 248, 222], "formation_energy_eV": {"r²SCAN": -1.03, "HSE06": -0.83, "DD-PBE0": -0.42, "HISS": -0.43, "HSE06, relaxed": -0.79}, "of_which_the_images'_correction_in_r²SCAN_eV": 0.14, "to_add_for_a_free_energy_eV": {"against": "1 bar of F₂ and 0.2 bar of O₂"}}, {"charge": "−1", "starting_structures": "44, of which 21 shared their charge with a band, or had no bond to hold it", "it_is": "a fluoride ion, with two electrons trapped near it", "its_anions": [{"atom": "F", "its_metals_(and_how_many_O_each_has)": "Ga at 2.13 Å (5 O), Ga at 2.16 Å (3 O), In at 2.23 Å (5 O)", "Bader_charge_e": -0.82}], "trapped_electrons": {"of_the_highest_filled_level": "Ga with 3 O has 24% (and gains 0.67 e), Ga with 3 O has 17% (and gains 0.46 e)", "closest_of_those_metals": "Ga–Ga at 2.46 Å, against 3.06 in the perfect film"}, "from_the_chosen_site_Å": 1.22, "film's_change": {"furthest_move": "Ga by 0.38 Å", "bonds_made": "1 Ga–O"}, "atoms_within_3.5_Å_xyz": "F 0.00 0.00 0.00; Ga 2.01 -0.29 -0.65; Ga -1.00 1.71 0.88; In -1.11 -1.05 -1.63; O 0.89 -0.56 -2.32; O -0.43 -2.07 1.62; O 2.43 -0.16 1.24; O -1.78 0.51 2.12; O -2.69 -0.97 -0.35; O 2.23 1.65 -0.80; Ga 0.81 2.76 -0.41; In 1.14 -1.12 2.62; O 2.14 -2.20 -0.54; O -1.45 0.85 -2.65; O -2.45 2.09 -0.22; In -2.44 -1.48 1.75; O -0.39 -3.06 -1.32", "its_own_atoms'_wavenumbers_cm⁻¹": [315, 278, 227], "trapped_electrons'_Kohn–Sham_level_from_the_conduction_edge_eV": {"r²SCAN": -0.98, "HSE06": -1.66, "DD-PBE0": -2.61, "HISS": -2.31, "HSE06, relaxed": -1.69}, "formation_energy_eV": {"r²SCAN": -0.37, "HSE06": -0.53, "DD-PBE0": -0.96, "HISS": -0.81, "HSE06, relaxed": -0.56}, "of_which_the_images'_correction_in_r²SCAN_eV": 0.1, "to_add_for_a_free_energy_eV": {"against": "1 bar of F₂ and 0.2 bar of O₂"}}], "between_the_charges'_forms_in_r²SCAN_Å": {"+1 and −1": 0.1}, "levels_from_the_conduction_edge_eV": {"(+1/−1)": {"r²SCAN": 0.33, "HSE06": 0.15, "DD-PBE0": -0.27, "HISS": -0.19, "HSE06, relaxed": 0.11}}, "stablest_of_these_charges_at_the_conduction_edge,_before_any_hop": {"r²SCAN": "+1", "HSE06": "+1", "DD-PBE0": "−1", "HISS": "−1", "HSE06, relaxed": "+1"}, "those_methods_agree_on_it": false, "formation_energy_of_this_site's_bare_vacancy,_before_any_settling_elsewhere,_by_charge_eV": {"+2": {"r²SCAN": 4.98, "HSE06": 5.27, "DD-PBE0": 6.22, "HISS": 6.52, "HSE06, relaxed": 5.32}, "0": {"r²SCAN": 3.0, "HSE06": 2.83, "DD-PBE0": 2.9, "HISS": 3.24, "HSE06, relaxed": 2.82}}, "if_it_parts_into_that_vacancy_and_a_distant_ion": {"added_ions_compared_in_this_cell": 2, "formation_energy_of_the_lowest_at_−1_eV": {"r²SCAN": -3.61, "HSE06": -3.63, "DD-PBE0": -4.13, "HISS": -4.29, "HSE06, relaxed": -3.66}, "its_sum_with_the_neutral_vacancy's_eV": {"r²SCAN": -0.61, "HSE06": -0.81, "DD-PBE0": -1.24, "HISS": -1.05, "HSE06, relaxed": -0.84}, "that_sum_over_the_searched_form_at_−1_eV": {"r²SCAN": -0.25, "HSE06": -0.27, "DD-PBE0": -0.28, "HISS": -0.25, "HSE06, relaxed": -0.28}, "level_(+1/−1)_with_that_sum,_from_the_conduction_edge_eV": {"r²SCAN": 0.21, "HSE06": 0.01, "DD-PBE0": -0.41, "HISS": -0.31, "HSE06, relaxed": -0.03}}, "notes": ["At charge +1, this is the form into which it settled while its hops were searched, 0.35 eV under the first search's lowest in r²SCAN. ", "At charge +1, it settled outside the places or the bonding that were searched, and the values are for where it went.", "At charge +1, the film doesn't go back once the defect is undone, but in r²SCAN stays 0.32 eV over where it began.", "In r²SCAN, HSE06 and relaxed HSE06 it's a shallow donor here, unless the ion can leave its site behind, and this form at −1 is at most metastable."], "note_on_the_runs": "A run of rough relaxations has up to four, with the time of all and the steps of the longest.", "run_times": ["rough r²SCAN relaxations of a search, in our DFT code, 39 runs (180 atoms): 104 to 2,059 s each on 4 vCPUs (AMD EPYC, AMD EPYC 9755, Intel Xeon).", "relaxations with a learned potential, and not DFT (180 atoms): 6 s on one shared H100.", "r²SCAN relaxation and single point, in our DFT code, 5 runs (180 atoms): 217 to 314 s each on 8 vCPUs (AMD EPYC, AMD EPYC 9755, Intel Xeon).", "single points in HSE06, DD-PBE0, HISS, with the search for lower states, in our DFT code, 3 runs (180 atoms): 40 to 45 s each on one H100.", "HSE06 relaxation and single point, in our DFT code, 4 runs (180 atoms): 23 to 26 s each on one H100.", "r²SCAN force constants by finite differences, in our DFT code, 4 runs (180 atoms): 207 to 419 s each on 8 vCPUs (AMD EPYC, AMD EPYC 9755, Intel Xeon).", "the molecule F₂ in each method, with its modes, in our DFT code (2 atoms): 392 s on 8 vCPUs (Intel Xeon).", "the molecule O₂ in each method, in our DFT code (2 atoms): 44 s on one H200.", "single points in HSE06, DD-PBE0, HISS, with the search for lower states, in our DFT code (180 atoms): 1,153 s on 16 vCPUs (Intel Xeon).", "single points in r²SCAN, HSE06, DD-PBE0, HISS, with the search for lower states, in our DFT code (180 atoms): 3,346 s on 32 vCPUs (AMD EPYC).", "single points in HSE06, with the search for lower states, in our DFT code (180 atoms): 42 s on one H100."]}